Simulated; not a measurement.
{"material": "amorphous Mo₇₀N₃₀", "nominal_atomic_percent": {"Mo": 70, "N": 30}, "how_its_cells_were_made": "The learned potential PET-MAD-S 1.6 cooled 6 melts of about 100 atoms (starting temperature 3000 to 3300 K) at 66 to 220 K/ps, with its pressure corrected to DFT's, to 45% of their starting temperature, and then to 300 K in a few ps. VASP, in r²SCAN at one k-point, without spin, then relaxed each glass's atoms and volume at 0 K. Springs keep nitrogen atoms from pairing while a cell is hot, so a real melt might lose that nitrogen as gas. So fast a quench leaves more disorder than a real glass has, and the composition may really crystallise or unmix.", "cell": "Number 1 of 6. One cell's values scatter about the glass's.", "atoms_in_the_cell": {"Mo": 70, "N": 30}, "structure": {"method": "A learned potential's quench, relaxed in r²SCAN by VASP.", "cubic_cell_side_angstrom": 10.916, "positions_angstrom": {"Mo": [[8.25, 2.12, 5.44], [8.93, 1.78, 2.59], [7.71, 4.4, 8.79], [3.83, 6.9, 2.74], [10.68, 5.14, 9.81], [7.93, 1.46, 8.28], [1.32, 7.32, 8.5], [10.06, 3.1, 7.71], [6.46, 0.18, 5.86], [5.28, 9.0, 6.76], [2.57, 5.06, 9.55], [4.94, 4.79, 8.01], [5.83, 8.5, 10.68], [9.34, 8.22, 4.04], [6.0, 2.69, 10.04], [8.07, 4.16, 3.56], [0.14, 8.05, 6.15], [6.59, 7.18, 2.1], [10.4, 0.16, 5.44], [4.71, 9.07, 4.09], [5.56, 3.05, 4.57], [8.54, 9.12, 6.51], [1.81, 9.8, 4.8], [3.25, 3.48, 6.06], [3.5, 2.04, 8.62], [3.18, 7.8, 0.04], [7.47, 4.43, 0.88], [7.14, 4.85, 6.07], [4.13, 1.18, 3.05], [1.96, 4.7, 3.99], [4.21, 4.28, 2.61], [0.94, 2.8, 9.59], [7.2, 7.18, 5.14], [2.74, 7.44, 6.16], [0.44, 8.37, 0.53], [10.03, 5.77, 4.68], [4.77, 5.72, 5.19], [4.38, 0.57, 0.15], [9.78, 8.18, 8.95], [7.37, 0.44, 0.08], [3.87, 0.68, 6.09], [1.8, 1.61, 4.18], [2.53, 9.84, 7.59], [9.46, 6.08, 7.41], [9.56, 6.2, 1.76], [10.88, 10.4, 2.69], [1.29, 5.05, 7.03], [4.14, 7.27, 8.44], [2.0, 10.55, 10.17], [10.54, 0.04, 8.36], [1.36, 1.62, 7.05], [2.69, 9.99, 2.0], [10.64, 3.06, 4.85], [6.14, 2.29, 1.77], [8.14, 10.55, 3.74], [7.72, 9.66, 8.87], [5.39, 0.13, 8.6], [5.39, 5.58, 10.62], [5.91, 9.96, 1.98], [7.94, 6.61, 10.23], [3.46, 3.22, 0.55], [9.05, 2.66, 10.56], [1.57, 1.57, 1.47], [6.85, 7.02, 7.97], [10.4, 0.2, 0.19], [8.65, 8.97, 0.94], [1.04, 7.55, 3.33], [1.8, 5.66, 1.24], [5.84, 2.59, 7.13], [10.74, 3.75, 1.99]], "N": [[7.21, 0.65, 2.16], [7.63, 8.88, 2.62], [6.24, 4.16, 2.68], [0.88, 10.49, 6.68], [3.48, 5.56, 6.71], [10.43, 8.41, 2.3], [5.78, 8.85, 8.71], [0.08, 1.83, 2.98], [4.33, 3.95, 9.77], [1.26, 6.53, 10.42], [8.44, 0.05, 5.64], [3.51, 9.39, 5.83], [9.63, 7.42, 0.01], [4.88, 7.04, 0.97], [9.53, 4.53, 0.52], [2.6, 1.55, 10.43], [3.41, 2.99, 4.07], [8.91, 0.45, 9.66], [1.21, 6.34, 5.1], [1.93, 3.81, 2.01], [8.47, 6.36, 3.45], [4.29, 9.51, 0.7], [10.39, 4.54, 6.3], [2.7, 8.73, 9.23], [2.83, 8.56, 3.42], [0.17, 9.63, 9.85], [5.59, 7.21, 3.9], [7.93, 3.2, 7.11], [5.15, 0.31, 4.43], [10.89, 2.23, 0.36]]}}, "density": {"method": "The volume that VASP's r²SCAN gave after the learned potential's quench.", "known_error": "Against 31 measured amorphous metals it was 3% high on average, and its root-mean-square error in a change was 9%.", "g_per_cm3": 9.11}, "resistivity": {"method": "Calculated by the Kubo–Greenwood formula, in r²SCAN without spin, by our plane-wave PAW DFT code, at 500 eV on a shifted 3×3×3 mesh. The formula's delta function is broadened to a half-width of 0.1 eV at 1/e of its height. The conductivity is averaged over the axes. The structure is VASP's relaxed one, with no thermal motion, so the temperature enters only by the Fermi function. Spin–orbit coupling, localisation beyond the cell, and a real sample's impurities, voids and surfaces are left out.", "known_error": "It narrowly missed our bar on 93 measured amorphous metals with under 40% of Mn, Fe and Co. It was about 10% low on average, and the root-mean-square error of the logarithm was 26% (32% among films), against 53% for one constant. By a split made afterwards, the 71 that are based on transition metals give 21% against 28%, with 83% of clearly different pairs in the right order, where our bar is 85%. All ten that measure over 300 µΩ cm came out at 0.4 to 0.7 of that. Only one of the 93 held nitrogen, and none was a boride or phosphide of an early transition metal.", "cautions": ["Some of these results are doubtful; see the notes after them."], "at_300_k_microohm_cm": 171.0, "at_other_broadenings_microohm_cm": {"0.05 eV": 180.0, "0.2 eV": 164.0, "0.4 eV": 151.0}, "notes_on_the_results": {"cautions": ["In this cell, Bragg reflections are stronger than in most of our glasses, and such partial order can lower the resistivity.", "In this cell, the program found no broadening at which the conductivity is level at 300 K.", "Among the checked alloys that were calculated at 100 to 200 µΩ cm, one constant did as well as this method (22%), so a small difference from another such alloy may not be real."]}}, "density_of_states": {"method": "Our sums over the same levels, in r²SCAN without spin, by our plane-wave PAW DFT code, each broadened by exp(−x²/s²) with s = 0.15 eV, and counting both spins.", "known_error": "It wasn't checked against measurements. A measured Sommerfeld coefficient is larger than the bare one, by the electrons' coupling to vibrations and spins.", "at_the_fermi_level_per_ev_and_atom": 0.54}, "run_times": ["r²SCAN ground state and Kubo–Greenwood sums in our DFT code (100 atoms): 195 s on 16 vCPUs (AMD EPYC)."]}